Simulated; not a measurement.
{"formula": "BeBr2", "space_group": "Ibam", "property": "lattice thermal conductivity", "of": {"temperature_K": 300}, "method": {"name": "the phonons' Boltzmann equation with three-phonon, four-phonon and isotope scattering, and wave-like tunnelling between branches, on forces from r²SCAN+rVV10", "program": "The DFT code, phono3py 4.13 and FourPhonon 1.3, with our own scripts for the force constants", "known_error": "In our test of r²SCAN+rVV10 near 300 K on 14 crystals of layers or chains, and none of molecules, it was typically a factor of 1.4 from the measured value, and mostly too high."}, "notes": ["The conductivity is a mean over directions, for the perfect lattice as it is at 0 K, whether or not that survives to this temperature.", "The force constants were fitted to the forces in 156 randomly displaced supercells, with Born charges found by perturbation theory with r²SCAN.", "Across weak bonds the value is the least sure: in three layered crystals, other random supercells moved it by 11 to 24%, and the ratio of the best direction to the worst by up to 37%.", "The strongest bonds set the cubic forces' share, which says little of a loosely held atom.", "The carriers' medians are weighted by the heat that each mode carries, and that of the free path needn't be the product of the other two. These medians follow whichever modes still carry the heat, so more scattering can raise them.", "The carriers' speed along a direction is only its part that way, and the figures that name no direction are of the mean.", "Branches are counted from the lowest at each wavevector.", "The phonons' mesh has 2,002 wavevectors, and a listed mode's share of the heat is that of all its equivalent wavevectors together. The modes nearest Γ also stand for the longer waves that the mesh misses, so their shares, and those of the lowest frequencies, depend on the mesh. The four-phonon rates are sampled at random, so the lifetime and share of a mode that is scattered mostly that way can be far off.", "Tunnelling between branches is in the conductivity, and is left out of the shares of the heat and of the medians.", "The grains' walls are taken to scatter every phonon. The values by axis within one grain have the bulk crystal's tunnelling.", "Wavevectors q are in the reciprocal axes of the conventional cell.", "The remaining notes are on the crystal's structure and ground state.", "The gap of a halide in r²SCAN+rVV10 is typically 25 to 35% too narrow, by our tests."], "caution": "The crystal's structure or ground state is in some doubt; see the notes after the results.", "values": {"conductivity_W_per_m_K": 2.7, "conductivity_by_axis_W_per_m_K": {"a": 0.66, "b": 0.59, "c": 6.8}, "isotopically_pure_conductivity_W_per_m_K": 2.7, "conductivity_in_100_nm_grains_W_per_m_K": 2.3, "conductivity_by_axis_within_one_100_nm_grain_W_per_m_K": {"a": 0.57, "b": 0.49, "c": 5.7}, "frequency_below_which_heat_is_carried_in_100_nm_grains_cm-1": {"50%": 89, "90%": 393}, "percent_of_heat_by_the_lowest_three_branches_in_100_nm_grains": 34, "lattice_thermal_diffusivity_mm2_per_s": 2.0, "isochoric_heat_capacity_MJ_per_m3_K": 1.37, "heat_carriers": {"median_free_path_nm": 10, "median_speed_km_per_s": 2.6, "median_lifetime_ps": 4.8, "percent_of_heat_capacity_that_carries_half_the_heat": 5.3}, "heat_carriers_along_the_best_direction": {"median_speed_km_per_s": 2.7, "median_lifetime_ps": 4.6, "percent_of_heat_capacity_that_carries_half_the_heat": 4.3}, "heat_carriers_along_the_worst_direction": {"median_speed_km_per_s": 1.1, "median_lifetime_ps": 9.1, "percent_of_heat_capacity_that_carries_half_the_heat": 0.76}, "frequency_below_which_heat_is_carried_cm-1": {"50%": 81, "90%": 188}, "percent_of_heat_by_frequency_cm-1": {"0 to 50": 40, "50 to 100": 27, "100 to 150": 18, "150 to 200": 6, "200 to 250": 0, "250 to 300": 0, "300 to 350": 0, "350 to 400": 0, "400 to 450": 1, "450 to 500": 4, "over 500": 4}, "percent_of_heat_by_branch": {"1": 8, "2": 9, "3": 24, "4": 8, "5": 2, "6": 6, "7 to 18": 44}, "modes_that_carry_the_most_heat": [{"branch": 3, "at": "q = (0, 0, 1/11)", "equivalent_wavevectors": 2, "frequency_cm-1": 22, "speed_km_per_s": 3.9, "lifetime_ps": 86, "percent_of_heat": 2.9}, {"branch": 3, "at": "q = (1/13, 0, 1/11)", "equivalent_wavevectors": 4, "frequency_cm-1": 22, "speed_km_per_s": 3.7, "lifetime_ps": 47, "percent_of_heat": 2.2}, {"branch": 3, "at": "q = (1/13, 1/7, 1/11)", "equivalent_wavevectors": 8, "frequency_cm-1": 24, "speed_km_per_s": 3.4, "lifetime_ps": 25, "percent_of_heat": 1.7}, {"branch": 3, "at": "q = (0, 1/7, 1/11)", "equivalent_wavevectors": 4, "frequency_cm-1": 23, "speed_km_per_s": 3.6, "lifetime_ps": 36, "percent_of_heat": 1.6}, {"branch": 3, "at": "q = (1/13, 1/7, 2/11)", "equivalent_wavevectors": 8, "frequency_cm-1": 43, "speed_km_per_s": 3.6, "lifetime_ps": 16, "percent_of_heat": 1.0}, {"branch": 3, "at": "q = (1/13, 0, 2/11)", "equivalent_wavevectors": 4, "frequency_cm-1": 43, "speed_km_per_s": 3.7, "lifetime_ps": 21, "percent_of_heat": 0.7}, {"branch": 3, "at": "q = (0, 1/7, 2/11)", "equivalent_wavevectors": 4, "frequency_cm-1": 43, "speed_km_per_s": 3.7, "lifetime_ps": 19, "percent_of_heat": 0.7}, {"branch": 3, "at": "q = (2/13, 1/7, 2/11)", "equivalent_wavevectors": 8, "frequency_cm-1": 44, "speed_km_per_s": 3.5, "lifetime_ps": 11, "percent_of_heat": 0.6}], "heat_capacity_weighted_anharmonic_linewidth_percent_of_frequency": 2.7, "cubic_forces_at_classical_thermal_displacements_percent_of_harmonic": 20, "four_phonon_percent_of_heat_carrying_phonons_scattering": 22, "tunnelling_percent_of_conductivity": 4}, "structure": {"cell": {"a": 5.492, "b": 10.362, "c": 5.52}, "sites": [["Be", "4a", 0, 0, 0.25], ["Br", "8j", 0.2185, 0.1162, 0]], "relaxed_in": "r²SCAN+rVV10", "starting_structure": "a measured one from the Crystallography Open Database"}, "ground_state": {"method": "r²SCAN+rVV10", "program": "dft", "energy_above_hull_meV_per_atom": 0, "magnetic_order": "none"}, "notes_on_the_results": {"notes": ["The conductivity would be 34% higher without four-phonon scattering, and 1% lower in the relaxation-time approximation.", "Our own correction for the longest sound waves, which phono3py's mesh samples poorly, gives 5% of the conductivity.", "Tunnelling isn't calculated again for the mean values without four-phonon scattering, with one isotope of each element and in grains, but is held at 0.12 W/(m K).", "By the fitted force constants, the lowest optical mode at Γ is 53 cm⁻¹, with 100% of its kinetic energy on Br; and the lowest mode of the waves that double the cell, at q = (1/2, 1/2, 0), is 28 cm⁻¹, moving the atoms mostly along c, with 95% of its kinetic energy on Br. Under 40 cm⁻¹ the fit can be off by tens of cm⁻¹, and can hide a weak instability.", "A separate calculation of its harmonic spectrum, by frozen waves, found no imaginary mode at its own wavevectors.", "The remaining notes are on the crystal's structure and ground state.", "Learned potentials relaxed some other structures of this formula and put them higher, and DFT didn't calculate them, so one may still be lower."]}, "run_times": {"this_property": ["Drawing of randomly displaced supercells: 1 s on 4 vCPUs (AMD EPYC).", "r²SCAN+rVV10 single point, 156 runs: from 5 s (24 atoms, 4 k-points) to 18 s (30 atoms, 6 k-points) on 4 vCPUs (AMD EPYC), summing to 25 min.", "r²SCAN+rVV10 single point, 4 runs (30 atoms): from 5 s to 10 s (both of those: 2×2×2 k-mesh) on 16 vCPUs (AMD EPYC), summing to 31 s.", "r²SCAN DFPT permittivity and Born charges with their ground state (6 atoms, 72 k-points, further k-points of its own for the field's response): 9 s on 4 vCPUs (AMD EPYC).", "phono3py and FourPhonon, phonon Boltzmann transport with three-phonon scattering and randomly sampled four-phonon processes, after a fit of force constants to given forces (6 atoms, 2,002 three-phonon q-points): 4.5 min on 16 vCPUs (Intel Xeon).", "Together these used 3.0 vCPU-hours."]}}